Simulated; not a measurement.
{"formula": "IrAs2", "space_group": "P2_1/c", "property": "an insulator's gap by GW with its levels iterated, and r²SCAN's screening held", "method": {"name": "evGW₀, starting from the crystal as relaxed in r²SCAN", "program": "VASP 6.6.1; our DFT code", "as_run": ["evGW₀, by VASP on top of our DFT code's G₀W₀, on the structure that r²SCAN relaxed in our DFT code, without spin–orbit coupling or phonons. The levels in G are iterated, while the orbitals and the screening stay r²SCAN's."], "by_quantity": ["band gap, least direct gap: evGW₀"], "in_general": "The quasiparticle levels are put back into the Green's function until they reproduce themselves, while the orbitals and the screening stay r²SCAN's. That suits s and p semiconductors, and fails where r²SCAN's bands are poor. Spin–orbit coupling and phonons are left out. On nine simple solids it missed measured gaps, with phonons' effect removed, by 0.1 eV on average and 0.4 at worst. Those tests extrapolated the basis, where this calculation takes our DFT code's correction for it, and their errors needn't hold where compact d or f levels form a band edge. Our DFT code calculates the first step and VASP the further cycles. Our own scripts extrapolate the first step in k-points, apply our DFT code's correction for the incomplete basis, add the cycles' change, and interpolate onto denser bands."}, "notes": ["evGW₀, by VASP on top of our DFT code's G₀W₀, on the structure that r²SCAN relaxed in our DFT code, without spin–orbit coupling or phonons. The levels in G are iterated, while the orbitals and the screening stay r²SCAN's."], "caution": "Some of these results are doubtful; see the notes after them.", "structure": {"cell": {"a": 6.09, "b": 6.097, "c": 6.189, "beta": 112.89}, "sites": [["Ir", "4e", 0.2275, 0.0004, 0.2085], ["As", "4e", 0.1616, 0.1291, 0.8161], ["As", "4e", 0.3456, 0.6256, 0.1265]], "relaxed_in": "r²SCAN", "starting_structure": "a measured one from the Crystallography Open Database"}, "values": {"band_gap_by_evGW₀_in_eV": 1.22, "least_direct_gap_by_evGW₀_in_eV": 1.47}, "notes_on_the_results": {"notes": ["Band gap by evGW₀: 1.22 eV, indirect, from the zone-boundary point k = (0.5, 0, 0) to Γ. The least direct gap is 1.47 eV, at the zone-boundary point k = (0.5, 0.5, −0.5). Here k is in the reciprocal axes of the conventional cell.", "Between the two edge states r²SCAN gives a gap of 0.91 eV, one step of GW from it gives 1.17 and evGW₀ gives 1.22.", "One step keeps only the share Z of the correction, 0.78 at the top and 0.77 at the bottom.", "Convergence: the first step is our DFT code's, extrapolated in its k-mesh, and with that program's own correction for its incomplete basis, which VASP's cycles lack. What the cycles add to it is VASP's, on 8 k-points with the screening cut off at 100 eV. The numerical error is about ±0.26 eV, its largest part from the first step. That error's share from the basis isn't measured for this crystal, but is taken as 40% of G₀W₀'s correction for it, and at least 0.25 eV, with more for the cycles.", "The compact d levels of Ir converge very slowly with the basis in GW, so where they form a band edge, the gap rests on our DFT code's correction for that basis, and may be off by a few tenths of an eV. But its accuracy isn't established for Ir, where the error may be larger. Spin–orbit coupling narrows r²SCAN's gap by 0.04 eV, which isn't included."], "on_the_method": {"caveats": ["The compact d levels of Ir converge very slowly with the basis in GW, so where they form a band edge, the gap rests on our DFT code's correction for that basis, and may be off by a few tenths of an eV. But its accuracy isn't established for Ir, where the error may be larger.", "The numerical error is about ±0.26 eV, its largest part from the first step. That error's share from the basis isn't measured for this crystal, but is taken as 40% of G₀W₀'s correction for it, and at least 0.25 eV, with more for the cycles."], "uncertainty_of_the_calculation": {"band gap": "0.26 eV"}}}, "run_times": {"this_calculation": ["Our DFT code, G₀W₀@r²SCAN quasiparticle energies with their ground state (12 atoms, 16 k-points, 575 bands, 100 eV screening cutoff): 47 s on 4 vCPUs (Intel Xeon).", "Our DFT code, G₀W₀@r²SCAN quasiparticle energies with their ground state (12 atoms, 36 k-points, 575 bands, 100 eV screening cutoff): 29 s on 16 vCPUs (Intel Xeon).", "Our DFT code, G₀W₀@r²SCAN quasiparticle energies without the basis correction, with their ground state (12 atoms, 36 k-points, 575 bands, 100 eV screening cutoff): 22 s on 16 vCPUs (Intel Xeon).", "Our DFT code, G₀W₀@r²SCAN quasiparticle energies with the basis correction, with their ground state (12 atoms, 36 k-points, 400 bands, 100 eV screening cutoff): 23 s on 16 vCPUs (Intel Xeon).", "Our DFT code, r²SCAN single point with band energies, 3 runs (12 atoms, 5×5×5 k-mesh): from 8 s (bands at 2 k-points) to 25 s (bands at 14 k-points) on 4 vCPUs, summing to 56 s.", "Our DFT code, r²SCAN+SOC single point with band energies (12 atoms, 72 k-points, with a search for the band edges over many further k-points): 15 s on 16 vCPUs (AMD EPYC)."]}}